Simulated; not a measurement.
{"formula": "CaTe2O5", "space_group": "P2_1/c", "property": "point defect", "of": {"defect": "N on O's site", "site": ["O", "4e", 0.2043, 0.522, 0.8453]}, "method": {"name": "r²SCAN supercell at one k-point, searched from several starting structures in PBEsol, corrected for its size, and set against HSE06's band edges", "program": "VASP 6.6.1, with our DFT code for the band edges and the permittivity, and pydefect 0.10.1 for the correction", "known_error": "Twenty-four acceptors' levels were 0.26 eV from measured ones on average, and mostly too deep; formation energies were 0.5 eV off for Schottky and Frenkel pairs, nearly all in halides, and a like calculation of neutral oxygen vacancies was 0.8 eV off."}, "notes": ["N₂ and O₂ are taken as no richer than at 1000 K and 1 bar, and all else is at 0 K.", "The remaining notes are on the crystal's structure and ground state.", "The gap in r²SCAN is typically 20 to 30% too narrow, by our tests."], "caution": "Some of these results are doubtful; see the notes after them.", "structure": {"cell": {"a": 9.469, "b": 5.735, "c": 11.093, "beta": 114.76}, "sites": [["Ca", "4e", 0.0221, 0.2012, 0.1396], ["Te", "4e", 0.2612, 0.6809, 0.2215], ["Te", "4e", 0.3492, 0.143, 0.4901], ["O", "4e", 0.1171, 0.6428, 0.5866], ["O", "4e", 0.1391, 0.511, 0.2855], ["O", "4e", 0.2043, 0.522, 0.8453], ["O", "4e", 0.2253, 0.0883, 0.5977], ["O", "4e", 0.4779, 0.6066, 0.0909]], "relaxed_in": "r²SCAN", "starting_structure": "a measured one from the Crystallography Open Database"}, "values": {"host_band_gap_eV": 4.72, "stable_charges": [3, 2, 1, 0, -1], "transition_levels": [{"charges": "+3/+2", "above_valence_band_eV": 0.38, "below_conduction_band_eV": 4.34}, {"charges": "+2/+1", "above_valence_band_eV": 1.12, "below_conduction_band_eV": 3.59}, {"charges": "+1/0", "above_valence_band_eV": 1.34, "below_conduction_band_eV": 3.37}, {"charges": "0/-1", "above_valence_band_eV": 1.53, "below_conduction_band_eV": 3.19}], "formation_energy_with_fermi_level_at_valence_band_top_eV": {"+3": 1.15, "+2": 1.52, "+1": 2.65, "0": 3.99, "-1": 5.52}, "formation_energy_with_fermi_level_in_mid_gap_eV": 3.16, "growth_for_these_energies": {"favours_the_defect": "most", "chemical_potentials_from_elements_at_0_K_eV": {"N": -1.03, "O": -1.68}, "in_equilibrium_with": ["N₂ gas at 1000 K and 1 bar", "elemental Te", "solid Ca₄Te₅O₁₄ from the Materials Project"]}, "unpaired_electrons": {"+3": 0, "+2": 1, "+1": 0, "0": 1, "-1": 0}, "capture_of_a_carrier": {"charge_before": 0, "captures": "electron", "zero_phonon_line_eV": 3.19, "relaxation_energy_eV": 1.32, "mean_phonon_energy_meV": 45, "huang_rhys_factor": 29.5, "classical_barrier_to_nonradiative_capture_eV": 0.66, "emission_peak_if_radiative_eV": 1.87, "emission_width_at_300_K_eV": 0.68}}, "ground_state": {"method": "r²SCAN", "program": "our DFT code", "energy_above_hull_meV_per_atom": 0, "magnetic_order": "none"}, "notes_on_the_results": {"notes": ["Charges from +3 to −1 were calculated, in a supercell of 64 atoms whose images lie 11.1 Å apart. There, at one mean-value k-point, away from Γ, VASP relaxed 19 defect structures with PBEsol, and then, with r²SCAN, the best at each charge that the defect held. A relaxation stops, often at its first step in the second functional, once it is predicted to gain under 4 meV more in the first or 8 meV in the second, and that gain is counted. One that runs out of steps may have up to 50 meV left. The size correction (after Kumagai and Oba) uses a static permittivity of 8.5 to 19.4 by axis. Of three sites it is on the one that is lowest at a charge of −1, by 0.10 and 0.99 eV in PBEsol. Its other charges were started only there, and on another site its levels may differ. Of the five sites that O has, only three were calculated.", "Aligned by the mean electrostatic potential, HSE06's valence-band top lies 0.56 eV below r²SCAN's, and its conduction-band bottom 0.28 eV above r²SCAN's, whose gap is 3.87 eV with the supercell's settings. These values leave out spin–orbit coupling, which hardly changes the ground state's gap. Unless it is said below, a deep level stays put while those edges move, so its depth changes by that edge's shift.", "At a charge of −1, it has 2 Te at 1.91 to 2.06 Å and 2 Ca at 2.56 to 2.62 Å, where O had 2 Te at 1.87 to 2.39 Å and 2 Ca at 2.55 to 2.73 Å. At a charge of 0, with one unpaired electron and 75% of the atoms' spin on one N, it has 2 Te at 1.98 to 2.25 Å and 1 Ca at 2.65 Å, where O had 2 Te at 1.87 to 2.39 Å and 1 Ca at 2.55 Å. At a charge of +1, it has 1 O at 1.53 Å and 2 Te at 2.02 to 2.24 Å, where O had 2 Te at 1.87 to 2.39 Å and 1 Ca at 2.55 Å (of which 1 Ca is now 3.11 Å away), and one O atom has moved 1.3 Å towards the defect's site. At a charge of +2, with one unpaired electron and 65% of the atoms' spin on one N, it has 1 O at 1.34 Å, where O had 2 Te at 1.87 to 2.39 Å and 1 Ca at 2.55 Å (of which 1 Ca is now 3.08 Å away and 2 Te are now 2.11 to 2.79 Å away), and one O atom has moved 1.7 Å towards the defect's site. At a charge of +3, it has 1 O at 1.23 Å, where O had 2 Te at 1.87 to 2.39 Å and 1 Ca at 2.55 Å (of which 1 Ca is now 3.14 Å away and 2 Te are now 2.23 to 3.06 Å away), and one O atom has moved 1.8 Å towards the defect's site.", "At a charge of 0 the defect can capture an electron from the conduction-band bottom, which frees 3.19 eV. The atoms then move, by 4.0 amu^½ Å in mass-weighted distance, and give 1.32 eV to phonons, so the emission peaks at 1.87 eV. Of that relaxation, 0.40 eV is the correction for the cell's size, mostly for the ions' polarisation beyond it. The motion and its forces are only those within the cell. By the forces that set off that motion, the phonons' mean energy is 45 meV, and so the Huang–Rhys factor is 30. That makes the band 0.57 eV wide at half its height in the cold, and 0.68 eV at 300 K. The two states' parabolas cross 0.66 eV up, which is the classical barrier to capture without light. Any error in HSE06's gap passes into these energies. Stiff modes rule the phonons' mean energy, so the Huang–Rhys factor is a lower bound. The electron is taken from its band's edge, though by this method it first traps itself in this crystal, by 0.93 eV, which would lower the zero-phonon line by as much. In our tests in GaN, this method's emission peaks were 0.15 to 0.9 eV too low.", "At a charge of +3 at least one starting structure didn't settle, or rearranged the whole cell, and is left out.", "The level (+3/+2) lies inside r²SCAN's own valence band, and would leave the gap if it moved with that edge to HSE06's. By this method, the last hole at a charge of +3 is bound hardly more deeply, if at all, than one that traps itself in the perfect crystal, which gains 0.78 eV with its self-interaction avoided. So it may belong or pass to the host, and that charge may not be stable. The charges +1 and 0 are stable by 0.11 eV at most, which is within this method's error, so they may not all be stable. Only the nearest neighbours are listed, so longer bonds may be left out. HSE06 often makes so wide a gap too narrow, by a few tenths of an eV or, in the widest, by over 2 eV, so levels may lie further from one edge or both than is given, and one just inside the true gap may be missed. The edges' error also passes into the formation energies of charged states, and of those with a shallow or localised carrier."]}, "run_times": {"this_property": ["Our DFT code, r²SCAN single point (32 atoms, 16 k-points): 23 s on 4 vCPUs (Intel Xeon 6975P-C).", "Our DFT code, HSE06 single point with band energies (32 atoms, 12 k-points, bands at 1 k-point): 3.1 min on 16 vCPUs (AMD EPYC).", "Our DFT code, r²SCAN single point with band energies (32 atoms, 45 k-points, bands at 4 k-points): 37 s on 16 vCPUs (Intel Xeon).", "Our DFT code, r²SCAN DFPT Γ-point phonons, permittivity and Born charges with their ground state (32 atoms, 16 k-points, further k-points of its own for the field's response): 2.4 min on 16 vCPUs (Intel Xeon).", "pydefect, finite-size charge corrections, 22 runs: 2 to 3 s each on 4 vCPUs (AMD EPYC), summing to 51 s.", "Its runs, timed or not, include those on the perfect crystal, and any on an element, but not those behind its hull of competing phases."]}}